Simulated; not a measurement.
{"formula": "Ba3GeO5", "space_group": "P-43m", "property": "piezoelectric response", "method": {"name": "r²SCAN, from the Berry phases and stresses of strained cells, the Born charges and the vibrations at Γ, at 0 K", "program": "dft", "known_error": "In our tests of r²SCAN on three crystals like wurtzite, d₃₃ was 2 to 20% from the measured one, and a soft crystal's coefficients, or those whose electrons' and atoms' parts largely cancel, can be much further off."}, "notes": ["The coefficients are the independent ones of one domain, in Voigt's notation, with x along a and y in the plane of a and b. e is for a held strain, and d for a free crystal. Both change sign in the inverted crystal.", "The remaining notes are on the crystal's structure and ground state.", "The gap in r²SCAN is typically 20 to 30% too narrow, by our tests."], "structure": {"cell": {"a": 5.57}, "sites": [["Ba", "3c", 0, 0.5, 0.5], ["Ge", "1a", 0, 0, 0], ["O", "1b", 0.5, 0.5, 0.5], ["O", "4e", 0.1828, 0.1828, 0.1828]], "relaxed_in": "r²SCAN", "starting_structure": "a calculated one from the Open Quantum Materials Database"}, "values": {"largest_longitudinal_e_C_per_m2": 1.09, "largest_longitudinal_d_pC_per_N": 17.0, "largest_shear_d_pC_per_N": 29.5, "size_of_hydrostatic_d_pC_per_N": 0.0, "largest_longitudinal_g_mV_m_per_N": 101, "largest_thickness_coupling_k2_percent": 6.6, "largest_shear_thickness_coupling_k2_percent": 16.5, "largest_clamped_film_e31f_C_per_m2": 1.06, "largest_harvesting_figure_GPa": 7.4, "e_C_per_m2": {"e14": 0.94}, "d_pC_per_N": {"d14": 29.5}, "elastic_constants_GPa": {"C11": 101, "C12": 65.5, "C44": 32.0}}, "ground_state": {"method": "r²SCAN", "program": "dft", "energy_above_hull_meV_per_atom": 73, "magnetic_order": "none"}, "notes_on_the_results": {"notes": ["The longitudinal e is largest in size along [111], at +1.09 C/m². Of that, −0.48 comes from the electrons with the atoms held, and +1.57 from the atoms' shifts.", "A plate's most nearly longitudinal thickness vibration has a coupling k² of up to 6.6%, with the plate's normal along [111]. Along it, the static permittivity with the cell held is 15.9, and the stiffness against stretching is 120 GPa. A shear thickness vibration's k² is up to 16.5%, with the normal along [110]. Its motion is along (x, y, z) = (0.00, 0.00, 1.00), with an e of 0.94 C/m² in size and a stiffness at zero field of 32.0 GPa. The static permittivity along that normal is 15.9.", "In a film that its substrate holds in the plane, the transverse coefficient e₃₁,f, which is the charge on its faces for a stretch in the plane, is up to 1.06 C/m² in size, with the film's normal along (x, y, z) = (0.56, 0.56, 0.62). With that normal, e₃₁,f is −1.06 C/m² for a stretch along (x, y, z) = (0.71, −0.71, 0.00), against −1.02 for one across that. Of the −1.06, +0.46 comes from the electrons with the atoms held, and −1.52 from the atoms' shifts. The harvesting figure e₃₁,f²/ε is up to 7.4 GPa, with the normal along (x, y, z) = (0.56, 0.56, 0.62), where the film's relative permittivity is 17.1.", "In size, the largest longitudinal d is 17.0 pC/N, along [111]. The largest voltage coefficient g of a plate with electrodes on its faces, which is d over the free crystal's permittivity, both along its normal, is 101 mV m/N, along [111]. The largest shear coefficient of any cut is 29.5 pC/N in size, with the field along [001], and the shear in the plane normal to the field. The crystal isn't polar, so an equal pressure on all sides gives no polarisation.", "The remaining notes are on the crystal's structure and ground state.", "The crystal lies 73 meV per atom above another structure of this formula, one from the Materials Project in space group P4/ncc."]}, "run_times": {"this_property": ["r²SCAN DFPT Γ-point phonons, permittivity and Born charges with their ground state (9 atoms, 5×5×5 k-mesh, further k-points of its own for the field's response): 27 s on 16 vCPUs (Intel Xeon).", "r²SCAN single point with Berry-phase polarisation, 3 runs (9 atoms, 5×5×5 k-mesh): 9 to 24 s each on 4 vCPUs (Intel Xeon), summing to 57 s.", "Together these used 11 vCPU-minutes."]}}